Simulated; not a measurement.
{"formula": "NiMn2O8", "space_group": "P-3", "property": "dielectric response", "method": {"name": "r²SCAN+U+rVV10 (U = 2.4 eV on Ni and 1.7 eV on Mn) finite displacements for the vibrations and the Born charges, by forces and Berry phases, and HSE06 perturbation theory for the electronic permittivity, at 0 K, in its magnetic order", "program": "dft", "known_error": "In our tests of this method on magnetic insulators in which HSE06 gave a value, most of them with a U, the electronic permittivity was typically 5% from the measured one (12 crystals, whose mean errors reached 10%), and the static one typically 7% (15, many measured at room temperature, whose mean errors reached 21%), but no tested crystal was made of layers or chains."}, "notes": ["Perturbation theory here doesn't take r²SCAN with spin, so the electronic permittivity is HSE06's, on the same structure.", "The indices and the reflectance, at normal incidence, hold well below the gap and above the vibrations, and the polarisability is by Clausius and Mossotti's relation. A single permittivity is a mean over directions, and the single index and the reflectance follow from the mean electronic permittivity. The principal indices are listed lowest first, and the birefringence is their spread.", "Tensors have x along a and y in the plane of a and b, and a Born tensor is that of the atom at its site's listed position, with a row for each direction of the field. An element's sites are numbered in the structure's order.", "The listed frequencies are harmonic, at Γ and transverse, with each degenerate set given once. Stability away from Γ wasn't calculated.", "The remaining notes are on the crystal's structure and ground state.", "In our tests on oxides of divalent Mn or Ni, the gap in r²SCAN with a U was mostly too narrow, by up to 1.8 eV.", "r²SCAN+U+rVV10 can choose the wrong magnetic order, or give one to a crystal that really has none."], "caution": "Some of these results are doubtful; see the notes after them.", "values": {"static_permittivity": 5.6, "electronic_permittivity": 4.31, "ionic_permittivity": 1.29, "refractive_index": 2.08, "principal_refractive_indices": [1.998, 2.114, 2.114], "birefringence": 0.116, "reflectance_below_the_gap": 0.122, "electronic_polarisability_Å3_per_formula_unit": 17.9, "static_permittivity_tensor": [[6.06, 0, 0], [0, 6.06, 0], [0, 0, 4.69]], "electronic_permittivity_tensor": [[4.47, 0, 0], [0, 4.47, 0], [0, 0, 3.99]], "born_charges_e": [{"site": "Ni", "mean": 2.34, "tensor": [[2.59, 0.72, 0], [-0.72, 2.59, 0], [0, 0, 1.84]]}, {"site": "Mn", "mean": 2.99, "tensor": [[3.13, -0.62, 0], [0.62, 3.13, 0], [0, 0, 2.7]]}, {"site": "O1", "mean": -0.77, "tensor": [[-0.12, 0.05, 0], [-0.05, -0.12, 0], [0, 0, -2.08]]}, {"site": "O2", "mean": -1.13, "tensor": [[-0.56, -0.48, -0.18], [-0.62, -2.32, -0.93], [-0.13, -0.64, -0.51]]}], "infrared_active_frequencies_cm-1": [137, 190, 242, 321, 379, 411, 454, 910, 921, 1030], "permittivity_that_each_adds": [0.06, 0.05, 0.48, 0.05, 0.04, 0.01, 0.05, 0.02, 0.45, 0.1], "other_optical_frequencies_cm-1": [93, 150, 170, 282, 386, 409, 435, 909, 915, 1048], "highest_polar_longitudinal_frequency_cm-1": 1068}, "structure": {"cell": {"a": 4.933, "c": 6.793}, "sites": [["Ni", "1a", 0, 0, 0], ["Mn", "2d", "1/3", "2/3", 0.2518], ["O", "2d", "1/3", "2/3", 0.482], ["O", "6g", 0.0417, 0.3446, 0.1724]], "relaxed_in": "r²SCAN+U+rVV10 (U = 2.4 eV on Ni and 1.7 eV on Mn)", "starting_structure": "a guess, made by putting other elements into another crystal's structure, and relaxing or resizing it with learned potentials"}, "ground_state": {"method": "r²SCAN+U+rVV10", "program": "dft", "energy_above_hull_meV_per_atom": 381, "magnetic_order": "ferromagnetic", "kind_of_order_is_decided_in_this_method": false}, "notes_on_the_results": {"notes": ["Of the 1.29 that the ions add to the mean permittivity, 0.48 comes from the vibration at 242 cm⁻¹ (kinetic energy 67% Ni and 23% O) and 0.45 from that at 921 cm⁻¹ (70% O and 30% Mn). The polar vibrations' mean frequency, weighted by what each adds and taken over inverse squares, is 332 cm⁻¹. That leaves out those under 190 cm⁻¹, which together add only 0.06.", "The lowest optical vibration's kinetic energy is 74% O and 26% Mn, and the highest one's 71% O and 29% Mn.", "Where the gap without exact exchange is narrow or closed, as it is here, HSE06's electronic permittivity can be far off.", "The structure's symmetry forbids piezoelectricity.", "For comparison, the crystal was relaxed again and calculated wholly in PBEsol, with a U of 3.9 eV on Mn and 6.2 eV on Ni, without dispersion forces. Its volume there is 11.3% larger. Its gap on the k-mesh is then 1.60 eV. That gives a mean electronic permittivity of 4.20 and a static one of 5.61, with the lowest vibration at 68 cm⁻¹. That relaxation, and any run in PBEsol with phonons or Berry phases, count in this record's times, but not in its values.", "The remaining notes are on the crystal's structure and ground state.", "The magnetic order is undecided, since the lowest states are too close to rank with confidence.", "The gap depends on the order: in r²SCAN+U+rVV10 and on the same k-points, another state, with opposed spins and no net moment, has a gap that is 0.10 eV wider."]}, "run_times": {"this_property": ["r²SCAN+U+rVV10 finite-difference Γ-point phonons with their ground state (11 atoms, 150 k-points, spin-polarised): 3.4 min on 16 vCPUs (Intel Xeon).", "r²SCAN+U+rVV10 single point with Berry-phase polarisation, 12 runs (11 atoms, 180 k-points, spin-polarised): 4 to 28 s each on 16 vCPUs, summing to 3.8 min.", "HSE06 single point (11 atoms, 36 k-points, spin-polarised): 20 s on 16 vCPUs (Intel Xeon).", "HSE06 DFPT permittivity and Born charges with their ground state (11 atoms, 36 k-points, further k-points of its own for the field's response, spin-polarised): 3.7 min on 16 vCPUs (Intel Xeon).", "PBEsol+U single point (11 atoms, 81 k-points, spin-polarised): 8 s on 4 vCPUs (AMD EPYC).", "PBEsol+U relaxation (11 atoms, 81 k-points, spin-polarised, 10 steps): 27 s on 4 vCPUs (AMD EPYC).", "PBEsol+U relaxation (11 atoms, 288 k-points, spin-polarised, 2 steps): 10 s on 16 vCPUs (Intel Xeon).", "PBEsol+U single point with band energies, 3 runs (11 atoms, 288 k-points, spin-polarised): from 7 s (bands at 42 k-points) to 10 s (bands at 37 k-points) on 16 vCPUs (AMD EPYC), summing to 25 s.", "PBEsol+U DFPT Γ-point phonons, permittivity and Born charges with their ground state (11 atoms, 81 k-points, further k-points of its own for the field's response, spin-polarised): 78 s on 16 vCPUs (Intel Xeon).", "Together these used 3.5 vCPU-hours."]}}